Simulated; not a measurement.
{"formula": "Ca5Ge4", "space_group": "C2/m", "property": "relaxed structure and formation energy", "method": {"name": "r²SCAN", "program": "dft", "known_error": "On alloys and other crystals with few anions or none in our tests, it missed measured formation enthalpies by 0.05 eV per atom and volumes by 1.5% on average."}, "notes": ["A learned potential took the relaxation's first steps, and DFT finished it. No distortion of lower symmetry was looked for, except any that an order of spins or orbitals brings, so the crystal may be unstable against one.", "The hull is built from a list of measured and predicted phases of these elements, in the same method. Most of those were relaxed by a learned potential and then loosely by DFT, which in a few left the potential's cell as it was.", "The states at the Fermi level are averaged over about 0.1 eV.", "A label such as Ca1 counts that element's sites, in the structure's order.", "The formation energy is relative to fcc Ca and diamond Ge."], "structure": {"cell": {"a": 10.748, "b": 4.591, "c": 10.059, "beta": 111.4}, "sites": [["Ca", "2a", 0, 0, 0], ["Ca", "4i", 0.099, 0, 0.3946], ["Ca", "4i", 0.2412, 0, 0.8231], ["Ge", "4i", 0.3867, 0, 0.3902], ["Ge", "4i", 0.4519, 0, 0.1675]], "relaxed_in": "r²SCAN", "before_relaxation": {"source": "a calculated one from the Alexandria database", "space_group": "C2/m", "cell": {"a": 10.867, "b": 4.606, "c": 10.088, "beta": 111.34}, "sites": [["Ca", "2a", 0, 0, 0], ["Ca", "4i", 0.0995, 0, 0.3935], ["Ca", "4i", 0.2417, 0, 0.824], ["Ge", "4i", 0.3864, 0, 0.3908], ["Ge", "4i", 0.4521, 0, 0.167]]}}, "values": {"formation_energy_eV_per_atom": -0.716, "energy_above_hull_meV_per_atom": 30, "cohesive_energy_eV_per_atom": 3.6, "band_gap_eV": 0.0, "states_at_fermi_level_per_eV_per_atom": 0.27, "unenhanced_sommerfeld_coefficient_mJ_per_K2_per_mol_of_atoms": 0.64, "density_g_per_cm3": 3.53, "volume_Å3_per_atom": 25.68, "magnetic_order": "none", "dimensions_of_bonding": 3, "is_polar": false, "nearest_neighbours_Å": {"Ge–Ge": 2.58, "Ca–Ge": 3.0}, "neighbours": {"Ca1": "4 Ge at 3.00 Å and 8 Ca (4 at 3.54, 2 at 3.64 and 2 at 3.72 Å)", "Ca2": "7 Ge at 3.11 to 3.23 Å and 8 Ca at 3.51 to 4.01 Å", "Ca3": "6 Ge at 3.10 to 3.38 Å and 7 Ca at 3.51 to 4.01 Å", "Ge1": "2 Ge at 2.58 and 2.62 Å (106° apart) and 7 Ca at 3.10 to 3.23 Å", "Ge2": "1 Ge at 2.58 Å and 8 Ca at 3.00 to 3.38 Å"}, "lowest_mixture_of_other_formulas": [{"formula": "CaGe", "space_group": "Cmcm", "share_of_atoms": 0.667, "formation_energy_eV_per_atom": -0.757, "structure_is_from": "the Materials Project"}, {"formula": "Ca2Ge", "space_group": "Pnma", "share_of_atoms": 0.333, "formation_energy_eV_per_atom": -0.723, "structure_is_from": "the Materials Project"}], "energy_above_that_mixture_meV_per_atom": 30}, "notes_on_the_results": {"notes": ["Another structure of this formula, one built by analogy with a form of Yb₅Ge₄, in space group Pnma, lies 8 meV per atom above the crystal.", "No moments survive from a start with parallel spins.", "It has no gap, as the valence and conduction bands overlap, by at least 0.54 eV."]}, "run_times": {"relaxation_and_ground_state": ["The learned potential PET-MAD, first guess at the structure, which DFT may not use (9 atoms): 12 s on 4 vCPUs (Intel Xeon).", "r²SCAN single point, 2 runs (9 atoms): 13 s (144 k-points, light settings) and 36 s (50 k-points, spin-polarised) on 4 vCPUs.", "r²SCAN single point, 2 runs (9 atoms): 9 s (144 k-points, spin-polarised, light settings) and 20 s (480 k-points) on 16 vCPUs.", "r²SCAN relaxation (9 atoms, 192 k-points, 5 steps): 45 s on 16 vCPUs (AMD EPYC).", "r²SCAN single point with band energies, 3 runs (9 atoms, 240 k-points): from 12 s (bands at 54 k-points) to 27 s (bands at 278 k-points) on 16 vCPUs, summing to 52 s.", "Together these used 38 vCPU-minutes."]}}